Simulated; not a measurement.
{"formula": "WCoNi", "space_group": "Imm2", "property": "orbital make-up of the electronic states", "method": {"name": "r²SCAN, with Löwdin's projections of the states", "program": "our DFT code", "known_error": "In our tests on 61 crystals, our DFT code and VASP agreed within 0.05 eV on a centre and 1 point on a share nine times in ten, but another choice of orbitals often changes a share by 10 to 60% of itself, and typically moves a centre by 0.1 eV, or by 0.3 for an early metal's d and 0.7 for a metal's p."}, "notes": ["Our DFT code projects the states on free atoms' orbitals, made orthogonal by Löwdin's method, and our own script averages over energy, so counts and shares are approximate.", "A shell's centre is the mean energy of the middle 80% of its filled states, over all its element's atoms, and its marks are the means around their 10% and 90% points. Its count includes its share of the bonds, so a formally empty shell has one too.", "Energies are from the Fermi level, and states are counted down to −12 eV, or −17 for W 5d. A shell may have gaps between its marks, so its centre is a mean and needn't be a level. Weight in a distant band can pull a mark far out, and the centre too.", "Densities of states are of both spins, and are converged to about 5%, except beside narrow peaks and in dips. Those at the Fermi level are averaged over about 0.1 eV, so beside a steep edge they take in its tail.", "The rest of the states lies in shells that aren't named, such as most elements' outer s, or in no orbital, as between the atoms. Most metals' empty p shells aren't projected on, so their neighbours' counts and shares take in part of that weight.", "These states are calculated without spin–orbit coupling, which would split W 5d.", "The remaining notes are on the crystal's structure and ground state.", "r²SCAN puts the magnetic metals Cr, Fe and Co too low in energy beside many of their compounds, so one that has been made can seem unstable, most of all where that element is among its competing phases.", "r²SCAN can give a metal moments that are too large, or that the real one lacks, and can choose the wrong order."], "caution": "The crystal's structure or ground state is in some doubt; see the notes after the results.", "structure": {"cell": {"a": 2.987, "b": 3.156, "c": 7.803}, "sites": [["W", "2a", 0, 0, 0], ["Co", "2a", 0, 0, 0.3306], ["Ni", "2a", 0, 0, 0.6691]], "relaxed_in": "r²SCAN", "starting_structure": "a calculated one from the Alexandria database"}, "values": {"filled_shells": {"W 5d": {"electrons_per_atom": 5.1, "centre_eV": -3.33, "lower_mark_eV": -5.5, "upper_mark_eV": -0.9}, "Co 3d": {"electrons_per_atom": 7.8, "centre_eV": -2.49, "lower_mark_eV": -4.6, "upper_mark_eV": -0.8}, "Ni 3d": {"electrons_per_atom": 8.8, "centre_eV": -2.34, "lower_mark_eV": -4.3, "upper_mark_eV": -0.8}}, "states_at_the_fermi_level_per_eV_per_atom": 0.29, "mean_states_per_eV_per_atom_in_ranges_from_the_fermi_level": {"−1.5 to 0 eV": 1.38, "−0.3 to 0 eV": 0.33, "0 to 0.3 eV": 0.36, "0 to 1.5 eV": 0.77}, "shares_at_the_fermi_level_percent": {"W 5d": 42, "Ni 3d": 24, "Co 3d": 22, "the rest": 12}, "states_at_the_fermi_level_per_eV_per_atom_of_its_element": {"W 5d": 0.36, "Co 3d": 0.19, "Ni 3d": 0.21}}, "ground_state": {"method": "r²SCAN", "program": "our DFT code", "energy_above_hull_meV_per_atom": 99, "magnetic_order": "antiferromagnetic"}, "notes_on_the_results": {"notes": ["Within 1.5 eV of the Fermi level the density of states, per eV and atom and averaged over about 0.1 eV, is highest (2.09) at −1.05 eV. It stays above half of that from −1.83 to −0.48 eV, which reaches beyond those 1.5 eV. Within 1.5 eV of the Fermi level it is lowest (0.27) at −0.05 eV.", "The remaining notes are on the crystal's structure and ground state.", "The crystal's relaxation moved far from the starting structure."]}, "run_times": {"this_property": ["Our DFT code, r²SCAN single point with density of states (6 atoms, 648 k-points, 4,335-point k-mesh for the density of states, spin-polarised): 64 s on 16 vCPUs (AMD EPYC)."]}}